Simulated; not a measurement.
{"formula": "FeInAlF6", "space_group": "C2", "property": "electronic permittivity and Born charges", "method": {"name": "HSE06 perturbation theory, with the ions held, on the structure from r²SCAN+U (U = 2.5 eV on Fe), in its magnetic order", "program": "dft", "known_error": "In our tests of HSE06 on 15 magnetic insulators, beside four in which it gave no value or didn't finish, the electronic permittivity was typically 6% from the measured one, and no crystal's mean error was much over 10%, except in two compounds of Eu, whose values were 20 and 51% too high."}, "notes": ["The indices and the reflectance, at normal incidence, hold well below the gap and above the vibrations, and the polarisability is by Clausius and Mossotti's relation. A single permittivity is a mean over directions, and the single index and the reflectance follow from the mean electronic permittivity. The principal indices are listed lowest first, and the birefringence is their spread.", "Tensors have x along a and y in the plane of a and b, and a Born tensor is that of the atom at its site's listed position, with a row for each direction of the field. An element's sites are numbered in the structure's order.", "The structure's stability wasn't tested in HSE06.", "The remaining notes are on the crystal's structure and ground state.", "The crystal's structure is within 0.1 Å of space group P312.", "In our tests on five chlorides and bromides, the gap in r²SCAN with a U was up to 1.5 eV too narrow. We have tested no fluoride, whose gap may be several eV too narrow.", "r²SCAN+U can choose the wrong magnetic order, or give one to a crystal that really has none.", "With a U, an order of the d orbitals can distort a crystal far more than it really does."], "caution": "The crystal's structure or ground state is in some doubt; see the notes after the results.", "values": {"electronic_permittivity": 2.35, "refractive_index": 1.53, "principal_refractive_indices": [1.532, 1.534, 1.537], "birefringence": 0.005, "reflectance_below_the_gap": 0.044, "electronic_polarisability_Å3_per_formula_unit": 10.5, "electronic_permittivity_tensor": [[2.35, 0, 0], [0, 2.35, 0], [0, 0, 2.36]], "born_charges_e": [{"site": "Fe", "mean": 2.25, "tensor": [[2.38, 0, -0.04], [0, 2.45, 0], [-0.03, 0, 1.93]]}, {"site": "In", "mean": 1.69, "tensor": [[1.39, 0, 0.01], [0, 1.43, 0], [0.01, 0, 2.24]]}, {"site": "Al", "mean": 2.97, "tensor": [[3.07, 0, 0], [0, 3.13, 0], [-0.01, 0, 2.71]]}, {"site": "F1", "mean": -1.15, "tensor": [[-1.09, 0.01, 0.46], [0.03, -1.22, -0.02], [0.43, 0.02, -1.15]]}, {"site": "F2", "mean": -1.15, "tensor": [[-1.13, -0.06, -0.21], [-0.06, -1.17, 0.4], [-0.23, 0.38, -1.15]]}, {"site": "F3", "mean": -1.15, "tensor": [[-1.19, 0.03, -0.24], [0.02, -1.11, -0.39], [-0.19, -0.38, -1.14]]}]}, "structure": {"cell": {"a": 5.262, "b": 9.136, "c": 5.896, "beta": 90.12}, "sites": [["Fe", "2a", 0, 0, 0], ["In", "2b", 0, 0.6645, 0.5], ["Al", "2a", 0, 0.3332, 0], ["F", "4c", 0.1213, 0.1843, 0.8263], ["F", "4c", 0.1562, 0.4676, 0.8233], ["F", "4c", 0.212, 0.8442, 0.8296]], "relaxed_in": "r²SCAN+U (U = 2.5 eV on Fe)", "starting_structure": "a calculated one from the Alexandria database"}, "ground_state": {"method": "r²SCAN+U", "program": "dft", "energy_above_hull_meV_per_atom": 55, "magnetic_order": "ferromagnetic", "kind_of_order_is_decided_in_this_method": false}, "notes_on_the_results": {"notes": ["The remaining notes are on the crystal's structure and ground state.", "The crystal's relaxation began in space group P312 with 9 atoms in the primitive cell, and didn't keep that symmetry.", "The magnetic order is undecided, since the lowest states are too close to rank with confidence.", "The gap depends on the order: in r²SCAN+U and on the same k-points, another state, with opposed spins and no net moment, has a gap that is 0.06 eV wider."]}, "run_times": {"this_property": ["HSE06 single point (9 atoms, 3×3×3 k-mesh, spin-polarised): 90 s on 16 vCPUs (AMD EPYC).", "HSE06 DFPT permittivity and Born charges with their ground state (9 atoms, 3×3×3 k-mesh, further k-points of its own for the field's response, spin-polarised): 2.4 min on 16 vCPUs (AMD EPYC).", "Together these used 63 vCPU-minutes."]}}